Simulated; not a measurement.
{"title": "F• breaking the Ge–Ge dimer bond of (*Ge)₂(*GeBr)GeBr, on Ge(100)-(2×1), with one Br on each dimer atom", "sort": "a radical's attack on a dimer bond", "process": "chemical etching, by neutral molecules or atoms in a vacuum, with no ions, light or solvent", "equation": "(*Ge)₂(*GeBr)GeBr + F(g) → (*Ge)₂GeBrF + *GeBr•", "notation": "A star marks an atom that is bound to the rest of the solid, a dot a dangling bond, and (g) one molecule or atom in the gas.", "surface": "Ge(100)-(2×1), with one Br on each dimer atom. It was made from the H-ended face, with Br in place of each H.", "molecules": ["F, fluorine atom"], "series": [{"series": "A radical breaks one of a surface atom's bonds (the surface: Ge(100)-(2×1), with one Br on each dimer atom; the site: 1; the bond: to *GeBr (a dimer bond); the atom's end groups: Br; the atom's bonds to the solid: 3; the atom that the radical attacks: the reacting one)", "what_changes": "the etchant", "here": "F"}, {"series": "A radical breaks one of a surface atom's bonds (the etchant: F; the atom's end groups: Br; the atom's bonds to the solid: 3; the atom that the radical attacks: the reacting one; the kind of bond: one to the solid)", "what_changes": "the surface and its site", "here": "Ge(100)-(2×1), with one Br on each dimer atom; site 1; (*Ge)₂(*GeBr)GeBr; bond to *GeBr (a dimer bond)"}, {"series": "A radical breaks one of a surface atom's bonds (the etchant: F; the surface: Ge(100)-(2×1), with one Br on each dimer atom; the site: 1; the atom's end groups at first: Br; the atom that the radical attacks: the reacting one; the kind of bond: one to the solid; the earlier steps' gas: Br₂)", "what_changes": "the number of earlier steps on that atom", "here": "0, (*Ge)₂(*GeBr)GeBr, bond to *GeBr (a dimer bond)"}], "method": {"slab": "The slab was cut from the bulk crystal, with 7 atomic layers and an H-capped back. The lowest 2 layers and their H are held. For this record DFT relaxed all but the 32 held atoms of the slab's 80 (Ge₅₆H₁₆Br₈), in a periodic cell of 11.31 by 11.31 Å at 90° (1.28 nm²) that is 25 Å high.", "dft": "Plane-wave PAW DFT, with a cutoff of 570 eV (around which the plane waves fade out), a 2×2 mesh of k-points shifted from Γ by 0.5 and 0.5 of a step, Gaussian smearing of 0.01 eV and a dipole correction. Each gas is one molecule in a box, at the same cutoff. Structures were converged on r²SCAN+rVV10's own forces, to 0.03 eV/Å unless a doubt says otherwise, by our optimiser, in which a learned potential only chooses the next point. Each energy is then a single point with a search for lower electronic states, magnetic ones included. The values in HSE06-D3(BJ), rev-vdW-DF2 and RPBE are such single points on r²SCAN+rVV10's structures, and not those methods' own minima or saddles. RPBE has no dispersion term, so can put a state that dispersion binds, as it does a large adsorbed molecule, far too high.", "search": "Paths were searched with the potential PET-MAD (PET-MAD-S 1.6, learned from r²SCAN without spin), with D3(BJ) added. From 1 choice of reacting atoms it relaxed 97 poses with the bonds half made, tried to climb from 5 of them to saddles, and drove the bonds from 10 other starts, and found 9 paths, repeats included. 2 of the lowest paths were then tried in DFT. The record gives one that runs downhill from the gas if there is one, and otherwise the lowest, preferring those without side reactions. Each saddle has a negative curvature in DFT, and was followed down on both sides. A lower path, or another reaction altogether, may exist. Any barrier between the gas and the path's start wasn't searched for in DFT. Beside those counts, a second search from 22 new starts, with another learned potential, offered DFT two further paths. The path that is given came from it. Paths that begin after some other reaction were refused. The lowest product was also sought by a second search, from new starts. Products with no other broken bond were also sought from every side of the bond. In a further try DFT led the etchant to the bond along 5 open lines, which PET-MAD had helped to choose. On a line, one of the etchant's atoms was held near points 0.2 Å apart while the rest relaxed roughly, and was then let go. Saddles were sought freely from the humps of any line that ended as asked. Of 5 starts, 2 gave the step's new bonds with no other change, and 3 took the etchant to another atom or bond. DFT then repeated 3 refused starts, from this try or the earlier searches, with the same step at any atom that is equivalent by symmetry now counting. That gave no whole path that could be used.", "clusters": "A value “on a cluster” is the slab's in HSE06-D3(BJ), plus the named method's less HSE06-D3(BJ)'s on H12Br2FGe9, which is cut from each structure around the reacting atoms, with H on its 12 cut bonds. A gas is its own cluster. Those runs are the DFT code's, all-electron and scalar-relativistic, with the functionals in x2c-TZVPPall with added diffuse functions, and with no counterpoise correction. Whatever the cluster leaves out, such as most of a molecule's binding by dispersion, stays the hybrid's. As a test of the cut, the change from r²SCAN+rVV10 to HSE06-D3(BJ) in the reaction energy differs by 0.01 eV between cluster and slab, or 0% of that value. The lowest product has a cluster of its own, around its reacting atoms and any other changed bonds, which is cut from the surface before the step too. No test of that cut is given.", "zero_point_terms": "They are harmonic, from the vibrations of 9 atoms at and around the reacting bonds, with all the others held.", "warnings": "The optimiser's points go through the program's interface for dynamics, which can warn of a trajectory's energy whenever the search jumps to an unrelated structure. A real change of electronic state at a given structure shows against its single point, and is then listed as a doubt."}, "known_errors": ["For five abstractions of H from silanes and germane by H or Br atoms in the gas, whose measured activation energies are 0.03 to 0.22 eV, r²SCAN+rVV10 and HSE06-D3(BJ) gave no barrier, and CCSD(T) on r²SCAN+rVV10's paths was 67% too low, so all missed our mark. The highest step of one atom's removal didn't predict the measured activation energies of eight whole etches of Si and SiO₂, and missed our mark. Three of those, all by halogens or their atoms, had a stage for which no path to a stable product was found, and the other five were off by 0.8 eV on average (about 80%).", "In a random 44 steps with a whole barrier, a harder search from another seed moved that by a mean 0.04 eV (3%), and lowered no highest saddle by over 0.05 eV, but in two it found only a barrier 0.3 or 0.5 eV (5 or 48%) higher. Of eight with a partial or stray path, it lowered one by 1.05 eV (75% of those barriers' mean). Of 11 with no barrier, it gave a saddle in one. ", "Energies are electronic ones, extrapolated to no smearing, with no zero-point, thermal or entropy terms and no spin–orbit coupling. They hold for this slab and coverage, and the slab's size wasn't varied for this case.", "A radical's barrier depends on the side from which it comes, and even a harder search can miss the best side. "], "doubts": ["Semilocal DFT spreads an unpaired electron too widely, which usually lowers a radical's barriers, and can remove them.", "Some of these results are doubtful; see the notes after them."], "reacting_bonds": {"mechanism_searched": "The radical binds to the reacting Ge atom, and the bond parts. An attack on the bond's other atom is another step.", "site_and_mechanism": "directly", "bonds_to_form": ["Ge49–F81"], "bonds_to_break": ["Ge49–Ge52"]}, "outcome": "One saddle was found on the path. ", "values": [{"quantity": "barrier, for a later part of the step"}, {"quantity": "saddle's energy from the gas, for a later part of the step"}, {"quantity": "reverse barrier, for a part of the step"}, {"quantity": "reaction energy", "definition": "The energy of the path's end less that of the reactants apart. It's negative where the step releases energy. The product is the minimum in which this path ends, and may not be the lowest.", "eV": {"r²SCAN+rVV10": -2.8, "HSE06-D3(BJ)": -2.56, "rev-vdW-DF2": -2.99, "RPBE": -2.28, "ωB97M-V on a cluster": -2.73}, "agreement": "The slab's 3 methods with dispersion agree on the sign, and span 0.43 eV, or 15% of r²SCAN+rVV10's value. RPBE, without dispersion, has the same sign as r²SCAN+rVV10.", "zero_point_term_to_add_eV": {"r²SCAN+rVV10": 0.05}}, {"quantity": "reaction energy to the lowest product found", "definition": "The same equation's energy, to the lowest product of a separate search over sites and conformers, which a learned potential proposed and DFT relaxed. No path to that product was calculated. This case's series take this value. Its route or site: directly. In it Ge49 is bonded to F81, Br73, Ge41 and Ge42; Ge52 is bonded to Br76, Ge45 and Ge44; F81 is bonded to Ge49.", "eV": {"r²SCAN+rVV10": -3.24, "HSE06-D3(BJ)": -2.98, "rev-vdW-DF2": -3.41, "RPBE": -2.79, "ωB97M-V on a cluster": -3.14}, "agreement": "The slab's 3 methods with dispersion agree on the sign, and span 0.43 eV, or 13% of r²SCAN+rVV10's value. RPBE, without dispersion, has the same sign as r²SCAN+rVV10."}], "notes": ["RPBE's values are less sure, since the program warned of the saddle (changed spin).", "ωB97M-V on a cluster gave no energy for the path's start. A closed shell or a doublet on the cluster can't stand for the slab's spin."], "states": {"about": "All of these are r²SCAN+rVV10's, unless a key names another method. An atom's number is its place in the cell, and a bonded neighbour is any atom within about 1.3 times the sum of the covalent radii, which at a saddle can be a mere contact. Energies count from the surface before the step, with any arriving gas far away. An imaginary wavenumber is from DFT's curvature along a direction that the optimiser's model gave, so its size is a lower limit. Bader's charges are left out where their basins were doubtful, and on a slab with covalent bonds between like atoms, where their signs can mislead. Löwdin's are on another scale, and are too positive by the electrons that their orbitals miss, as their mean shows. Atoms' moments are Hirshfeld's. A slab's gap and edges are those of the whole thin slab at its k-points, surface states and underside included, so they aren't the material's own. Those points omit Γ, so they can overstate even the slab's gap, and serve only to compare states. The dipole is the whole cell's, and is positive where its positive end is on top.", "in_order": [{"state": "the surface before the step", "is": "a minimum", "lengths_Å": {"Ge49–Ge52": 2.52}, "bonded_neighbours_Å": {"Ge49": "Br73 2.30, Ge41 2.45, Ge42 2.45, Ge52 2.52", "Ge52": "Br76 2.30, Ge44 2.45, Ge45 2.45, Ge49 2.52"}, "loewdin_charges_e": {"Ge49": 0.24, "Ge52": 0.24, "mean of all atoms": 0.03}, "gap_eV": {"r²SCAN+rVV10": 1.27, "HSE06-D3(BJ)": 1.69}, "band_edges_from_the_vacuum_eV": {"r²SCAN+rVV10": {"highest_filled": -6.05, "lowest_empty": -4.78}, "HSE06-D3(BJ)": {"highest_filled": -6.3, "lowest_empty": -4.6}}, "dipole_e_Å": -0.9}, {"state": "the arriving gas", "is": "an atom of F", "bonded_neighbours_Å": {"F81": "none"}, "loewdin_charges_e": {"F81": 0.0, "mean of all atoms": 0.0}, "moments_muB": {"molecule": 1.0, "F81": 1.0}}, {"state": "the path's start", "is": "a minimum", "energy_eV": -2.89, "lengths_Å": {"Ge49–F81": 1.83, "Ge49–Ge52": 2.5}, "bonded_neighbours_Å": {"Ge49": "F81 1.83, Br73 2.30, Ge52 2.50, Ge42 2.51, Ge41 2.86", "Ge52": "Br76 2.30, Ge44 2.42, Ge45 2.46, Ge49 2.50", "F81": "Ge49 1.83"}, "loewdin_charges_e": {"Ge49": 0.6, "Ge52": 0.26, "F81": -0.5, "mean of all atoms": 0.03}, "gap_eV": {"r²SCAN+rVV10": 0.0, "HSE06-D3(BJ)": 0.0}, "dipole_e_Å": -0.97}, {"state": "the saddle", "is": "a saddle", "energy_eV": -2.67, "lengths_Å": {"Ge49–F81": 1.78, "Ge49–Ge52": 2.8}, "angles_deg": {"Ge52–Ge49–F81": 72}, "imaginary_wavenumber_per_cm": 65, "bonded_neighbours_Å": {"Ge49": "F81 1.78, Br73 2.36, Ge42 2.43, Ge41 2.58, Ge52 2.80", "Ge52": "Br76 2.29, Ge44 2.44, Ge45 2.46, Ge49 2.80", "F81": "Ge49 1.78"}, "loewdin_charges_e": {"Ge49": 0.62, "Ge52": 0.26, "F81": -0.47, "mean of all atoms": 0.03}, "moments_muB": {"cell": 1.0, "Ge52": 0.21, "Ge41": 0.13}, "gap_eV": {"r²SCAN+rVV10": 0.24, "HSE06-D3(BJ)": 0.52}, "dipole_e_Å": -0.98}, {"state": "the path's end", "is": "a minimum", "energy_eV": -2.8, "lengths_Å": {"Ge49–F81": 1.76, "Ge49–Ge52": 3.39}, "bonded_neighbours_Å": {"Ge49": "F81 1.76, Br73 2.29, Ge42 2.43, Ge41 2.43", "Ge52": "Br76 2.29, Ge44 2.43, Ge45 2.44", "F81": "Ge49 1.76"}, "loewdin_charges_e": {"Ge49": 0.69, "Ge52": 0.29, "F81": -0.45, "mean of all atoms": 0.03}, "moments_muB": {"cell": 1.0, "Ge52": 0.39}, "gap_eV": {"r²SCAN+rVV10": 0.69, "HSE06-D3(BJ)": 1.05}, "dipole_e_Å": -0.92}]}, "structures": {"about": "Positions in Å of the reacting groups and the atoms that hold them, with the vacuum along +z. The minima and saddles are r²SCAN+rVV10's. The slab is periodic in its plane, so two bonded atoms may be printed a cell apart.", "the path's start": "Ge41 4.41 4.27 14.10; Ge42 7.10 7.02 14.03; Ge44 6.98 1.43 13.98; Ge45 9.83 4.30 14.05; Ge49 6.61 5.20 15.67; Ge52 8.03 3.18 15.29; Br73 5.15 5.47 17.44; Br76 8.75 2.44 17.35; F81 8.09 5.75 16.59", "the saddle": "Ge41 4.36 4.12 14.01; Ge42 7.16 7.06 13.96; Ge44 6.98 1.41 13.98; Ge45 9.80 4.32 14.04; Ge49 6.13 5.40 15.39; Ge52 7.93 3.27 15.25; Br73 4.32 6.46 16.48; Br76 8.48 2.62 17.38; F81 7.18 5.49 16.83", "the path's end": "Ge41 4.28 4.15 13.97; Ge42 7.17 7.04 13.97; Ge44 7.02 1.43 14.02; Ge45 9.88 4.30 14.03; Ge49 5.72 5.60 15.28; Ge52 8.11 3.19 15.30; Br73 4.39 6.92 16.59; Br76 8.67 2.63 17.44; F81 6.55 4.78 16.61"}, "notes_on_the_results": {"doubts": ["One of the potential's lowest adsorbed complexes reacted as DFT relaxed it, by this step or another, so there may be a way with no barrier.", "In the path's start the total moment doesn't fit the number of electrons, since levels are partly filled over the k-points. That is no true spin state of one reacting site.", "The program warned of the electronic state or energy of the saddle (changed spin)."]}, "run_times": ["r²SCAN+rVV10 relaxation, with the learned potential PET-MAD choosing the steps, 9 runs (80 to 81 atoms): 38 to 2,122 s each on 16 vCPUs (AMD EPYC, Intel Xeon).", "r²SCAN+rVV10 single point, with a search for lower electronic states, 12 runs (80 to 81 atoms): 90 to 789 s each on 16 vCPUs (AMD EPYC, AMD EPYC 9755, Intel Xeon).", "search for the step's paths with the learned potential PET-MAD and D3(BJ) (81 atoms): 1,384 s on 16 vCPUs (AMD EPYC).", "starts for a second search with the learned potential PET-MAD and D3(BJ) (81 atoms): 57 s on 8 vCPUs (Intel Xeon).", "searches for saddles and their ends with a learned potential, and not DFT (81 atoms): 36 s on one shared H100.", "single points on a second search's paths with the learned potential PET-MAD and D3(BJ) (81 atoms): 109 s on 4 vCPUs (Intel Xeon).", "r²SCAN+rVV10 relaxation of a molecule in the DFT code, with the learned potential PET-MAD choosing the steps (1 atoms): 19 s on 8 vCPUs (AMD EPYC).", "r²SCAN+rVV10 single point of a molecule in the DFT code, with a search for lower electronic states (1 atoms): 22 s on 8 vCPUs (AMD EPYC).", "r²SCAN+rVV10 search for saddles and their ends in the DFT code, with the learned potential PET-MAD choosing the steps (81 atoms): 2,884 s on 16 vCPUs (AMD EPYC).", "search for the lowest product with the learned potential PET-MAD and D3(BJ) (81 atoms): 116 s on 16 vCPUs (Intel Xeon).", "first guesses at the step's saddles with the learned potential PET-MAD and D3(BJ) (81 atoms): 89 s on 16 vCPUs (Intel Xeon).", "relaxations with a learned potential, and not DFT (81 atoms): 29 s on one shared H100.", "checks of the proposed structures with the learned potential PET-MAD and D3(BJ) (81 atoms): 21 s on 8 vCPUs (AMD EPYC).", "rev-vdW-DF2 single point, with a search for lower electronic states, 2 runs (80 to 81 atoms): 169 to 244 s each on 16 vCPUs (AMD EPYC, Intel Xeon).", "RPBE single point, with a search for lower electronic states, 2 runs (80 to 81 atoms): 102 to 151 s each on 16 vCPUs (AMD EPYC, Intel Xeon).", "HSE06-D3(BJ) single point, with a search for lower electronic states, 2 runs (80 to 81 atoms): 25 to 29 s each on one H100.", "rev-vdW-DF2 single point of a molecule in the DFT code, with a search for lower electronic states (1 atoms): 17 s on 8 vCPUs (AMD EPYC).", "RPBE single point of a molecule in the DFT code, with a search for lower electronic states (1 atoms): 8 s on 8 vCPUs (AMD EPYC).", "HSE06-D3(BJ) single point of a molecule in the DFT code, with a search for lower electronic states (1 atoms): 10 s on 8 vCPUs (AMD EPYC).", "rev-vdW-DF2 single points on 3 structures in the DFT code, with a search for lower electronic states (81 atoms): 366 s on 16 vCPUs (AMD EPYC).", "RPBE single points on 3 structures in the DFT code, with a search for lower electronic states (81 atoms): 821 s on 16 vCPUs (Intel Xeon).", "HSE06-D3(BJ) single points on 3 structures in the DFT code, with a search for lower electronic states (81 atoms): 106 s on one H100.", "r²SCAN+rVV10 force constants by finite differences in the DFT code, 4 runs (80 to 81 atoms): 2,293 to 5,856 s each on 16 vCPUs (Intel Xeon).", "r²SCAN+rVV10 force constants by finite differences in the DFT code (1 atoms): 24 s on 8 vCPUs (AMD EPYC).", "search for open lines to the bond with the learned potential PET-MAD and D3(BJ) (81 atoms): 684 s on 16 vCPUs (AMD EPYC).", "r²SCAN+rVV10 search for a direct attack in the DFT code, with the learned potential PET-MAD choosing the steps, 8 runs (81 atoms): 3,373 to 14,945 s each on 16 vCPUs (AMD EPYC, Intel Xeon).", "search for an intact product with the learned potential PET-MAD and D3(BJ) (81 atoms): 206 s on 16 vCPUs (Intel Xeon).", "single points of a molecule or a capped cluster in HSE06-D3(BJ), ωB97M-V, r²SCAN+rVV10, in a triple-zeta basis, in the DFT code, 4 runs (23 to 24 atoms): 40 to 181 s each on 16 vCPUs (AMD EPYC).", "single points of a molecule or a capped cluster in HSE06-D3(BJ), ωB97M-V, r²SCAN+rVV10, in a triple-zeta basis, in the DFT code (1 atoms): 3 s on 8 vCPUs (AMD EPYC)."]}